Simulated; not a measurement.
{"formula": "Nb14FeIr", "space_group": "P4/mmm", "property": "magnetic ground state among collinear orders", "method": {"name": "r²SCAN", "program": "dft", "known_error": "On metals of V to Ni other than oxides and halides in our tests, it told rightly whether a magnet has a net moment or is an antiferromagnet in 82 of 96, made strong magnets' net moments 14% too large on average, and gave moments to 13 of 22 that have no magnetic order. Its competing phases and elements may have used any of our builds. Put on one zero, their energies agreed within 0.13 meV per atom in nine of ten, but about one magnetic run in fifty ended in another state."}, "notes": ["The moments are spins alone, and a site's is that within a sphere whose radius is about 0.4 of its atom's shortest bond.", "A label such as Nb1 counts that element's sites, in the structure's order.", "The values with spin–orbit coupling rest on a further run, with no atom moved and the spins started along c. All the others leave it out.", "Moments that are too large can reverse the polarisation's sign, as they do in iron.", "r²SCAN puts the magnetic metals Cr, Fe and Co too low in energy beside many of their compounds, so one that has been made can seem unstable, most of all where that element is among its competing phases.", "In our tests r²SCAN made most magnetic metals' net moments too large, a few by over half. A weak moment can be several times too large, and even a large one may not be real."], "caution": "Some of these results are doubtful; see the notes after them.", "values": {"magnetic_order": "ferromagnetic", "kind_of_order_is_decided_in_this_method": true, "net_moment_μB_per_formula_unit": 0.8, "magnetisation_T": 0.034, "site_moments_μB": {"Nb1": 0.09, "Nb2": -0.11, "Nb5": -0.11, "Fe": 2.31, "Ir": -0.04}, "spin_polarisation_at_fermi_level_percent": -7, "with_spin_orbit": {"sizes_of_spin_moments_μB": {"Fe": 2.31}, "net_spin_moment_μB_per_formula_unit": 0.77}, "without_it_on_the_same_k_points": {"sizes_of_spin_moments_μB": {"Fe": 2.32}, "net_spin_moment_μB_per_formula_unit": 0.78}, "list_of_orders": [{"order": "parallel spins", "energy_meV_per_magnetic_atom": 0}, {"order": "spins opposed in 1/4 of the Fe–Fe pairs at 6.50 Å and none at 6.55 Å", "energy_meV_per_magnetic_atom": 17.4}, {"order": "spins opposed in all of the Fe–Fe pairs at 6.50 Å and none at 6.55 Å", "energy_meV_per_magnetic_atom": 29}, {"order": "spins opposed in half of the Fe–Fe pairs at 6.50 Å and none at 6.55 Å", "energy_meV_per_magnetic_atom": 35}]}, "structure": {"cell": {"a": 6.497, "c": 6.539}, "sites": [["Nb", "1a", 0, 0, 0], ["Nb", "1c", 0.5, 0.5, 0], ["Nb", "2e", 0, 0.5, 0.5], ["Nb", "2f", 0, 0.5, 0], ["Nb", "8r", 0.2492, 0.2492, 0.2547], ["Fe", "1b", 0, 0, 0.5], ["Ir", "1d", 0.5, 0.5, 0.5]], "relaxed_in": "r²SCAN", "starting_structure": "a calculated one from the Alexandria database"}, "ground_state": {"method": "r²SCAN", "program": "dft", "energy_above_hull_meV_per_atom": 29}, "notes_on_the_results": {"notes": ["By their coarse meshes of k-points, the list's energies can be several meV off.", "The polarisation is averaged over about 0.1 eV, and is negative since it favours the minority spin.", "This is the lowest state found from 12 collinear starts. The list's distances and energies, per Fe, are from rougher runs with fewer k-points, on the structure relaxed from parallel spins. With the two compared states relaxed and with the full k-points, the best other state (spins opposed in all of the pairs at 6.50 Å and none at 6.55 Å) lies 14.7 meV per Fe higher. The list leaves out further states, from +70 up."]}}